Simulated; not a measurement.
{"series": "Ions by the loss of OH from SiMe₄₋ₙ(OH)ₙ, in the gas", "what_changes": "the number of Me ligands that OH replaces, n", "about": "These values are gathered from the members' own records, and the series may have further members that aren't given here. A pair of members is compared in the methods that have both. The methods disagree on it if two put it in opposite orders, each by more than any stated margin, and it's otherwise too close to tell if one is within that margin. Signs are counted likewise. A percentage is null where the mean size is within the margin. Agreement between methods doesn't show that they're right.", "quantities": [{"quantity": "the threshold at 0 K of dissociative attachment, with the electron on what is lost, in eV", "methods_and_checks": ["A threshold is the least energy that an electron has to bring for the parts at rest, with no barrier or resonance calculated, and a negative one means that the step gives out energy. Single points in PySCF, in a triple-zeta basis with diffuse functions (quadruple zeta for CCSD(T)), on ωB97X-D3(BJ) structures, with a shared spin–orbit shift and, unless the value is vertical, zero-point energy. A member may never have been made. Each ion has the lowest form that any start reached. Other isomers weren't searched for, and may lie lower. Thresholds of attachment aren't checked against measurements."], "members": [{"member": "e⁻ + SiMe3(OH) → SiMe3 + OH⁻", "ωB97M-V": 3.95, "PBE0-D3(BJ)": 3.77, "r²SCAN-D4": 3.74, "B2GP-PLYP-D3(BJ)": 3.81, "CCSD(T)": 3.84}, {"member": "e⁻ + SiMe2(OH)2 → SiMe2(OH) + OH⁻", "ωB97M-V": 4.09, "PBE0-D3(BJ)": 3.92, "r²SCAN-D4": 3.89, "B2GP-PLYP-D3(BJ)": 3.95, "CCSD(T)": 4.0}, {"member": "e⁻ + SiMe(OH)3 → SiMe(OH)2 + OH⁻", "ωB97M-V": 4.15, "PBE0-D3(BJ)": 3.99, "r²SCAN-D4": 3.95, "B2GP-PLYP-D3(BJ)": 4.02, "CCSD(T)": 4.08}, {"member": "e⁻ + Si(OH)4 → Si(OH)3 + OH⁻", "ωB97M-V": 4.2, "PBE0-D3(BJ)": 4.04, "r²SCAN-D4": 3.99, "B2GP-PLYP-D3(BJ)": 4.08, "CCSD(T)": 4.14}], "agreement": {"margin": 0.05, "all methods": {"on_each_member's_sign": {"agree": 4, "disagree": 0}, "on_each_pair's_order": {"agree": 5, "disagree": 0, "too_close_to_tell": 1}}, "PBE0-D3(BJ) against ωB97M-V": {"on_each_member's_sign": {"agree": 4, "disagree": 0}, "on_each_pair's_order": {"agree": 5, "disagree": 0, "too_close_to_tell": 1}, "mean_difference": -0.168, "mean_absolute_difference_as_percent_of_the_mean_size": 4.1, "mean_absolute_difference_in_changes_between_members_as_percent_of_their_mean_size": 8.6}, "r²SCAN-D4 against ωB97M-V": {"on_each_member's_sign": {"agree": 4, "disagree": 0}, "on_each_pair's_order": {"agree": 5, "disagree": 0, "too_close_to_tell": 1}, "mean_difference": -0.205, "mean_absolute_difference_as_percent_of_the_mean_size": 5.0, "mean_absolute_difference_in_changes_between_members_as_percent_of_their_mean_size": 4.9}, "B2GP-PLYP-D3(BJ) against ωB97M-V": {"on_each_member's_sign": {"agree": 4, "disagree": 0}, "on_each_pair's_order": {"agree": 5, "disagree": 0, "too_close_to_tell": 1}, "mean_difference": -0.133, "mean_absolute_difference_as_percent_of_the_mean_size": 3.2, "mean_absolute_difference_in_changes_between_members_as_percent_of_their_mean_size": 8.6}, "CCSD(T) against ωB97M-V": {"on_each_member's_sign": {"agree": 4, "disagree": 0}, "on_each_pair's_order": {"agree": 5, "disagree": 0, "too_close_to_tell": 1}, "mean_difference": -0.0825, "mean_absolute_difference_as_percent_of_the_mean_size": 2.0, "mean_absolute_difference_in_changes_between_members_as_percent_of_their_mean_size": 21.0}}}, {"quantity": "the threshold at 0 K of dissociative ionisation, in eV", "methods_and_checks": ["A threshold is the least energy that an electron has to bring for the parts at rest, with no barrier or resonance calculated, and a negative one means that the step gives out energy. Single points in PySCF, in a triple-zeta basis with diffuse functions (quadruple zeta for CCSD(T)), on ωB97X-D3(BJ) structures, with a shared spin–orbit shift and, unless the value is vertical, zero-point energy. A member may never have been made. Each ion has the lowest form that any start reached. Other isomers weren't searched for, and may lie lower. The check that follows covers only the members that are marked as within it. On 16 measured thresholds of dissociative ionisation (of halomethanes, three hydrides and three carbonyls), ωB97M-V is off by a mean of 0.25 eV (2.1%), which passes the limit of 3% that was set beforehand, as do its trends."], "members": [{"member": "e⁻ + SiMe3(OH) → SiMe3⁺ + OH + 2 e⁻", "ωB97M-V": 11.7, "PBE0-D3(BJ)": 11.58, "r²SCAN-D4": 11.65, "B2GP-PLYP-D3(BJ)": 11.71, "CCSD(T)": 11.88}, {"member": "e⁻ + SiMe2(OH)2 → SiMe2(OH)⁺ + OH + 2 e⁻", "ωB97M-V": 11.81, "PBE0-D3(BJ)": 11.71, "r²SCAN-D4": 11.76, "B2GP-PLYP-D3(BJ)": 11.81, "CCSD(T)": 11.98}, {"member": "e⁻ + SiMe(OH)3 → SiMe(OH)2⁺ + OH + 2 e⁻", "ωB97M-V": 12.04, "PBE0-D3(BJ)": 11.96, "r²SCAN-D4": 12.0, "B2GP-PLYP-D3(BJ)": 12.04, "CCSD(T)": 12.19}, {"member": "e⁻ + Si(OH)4 → Si(OH)3⁺ + OH + 2 e⁻", "ωB97M-V": 12.5, "PBE0-D3(BJ)": 12.43, "r²SCAN-D4": 12.46, "B2GP-PLYP-D3(BJ)": 12.5, "CCSD(T)": 12.63}], "agreement": {"margin": 0.05, "all methods": {"on_each_member's_sign": {"agree": 4, "disagree": 0}, "on_each_pair's_order": {"agree": 6, "disagree": 0}}, "PBE0-D3(BJ) against ωB97M-V": {"on_each_member's_sign": {"agree": 4, "disagree": 0}, "on_each_pair's_order": {"agree": 6, "disagree": 0}, "mean_difference": -0.0925, "mean_absolute_difference_as_percent_of_the_mean_size": 0.8, "mean_absolute_difference_in_changes_between_members_as_percent_of_their_mean_size": 6.5}, "r²SCAN-D4 against ωB97M-V": {"on_each_member's_sign": {"agree": 4, "disagree": 0}, "on_each_pair's_order": {"agree": 6, "disagree": 0}, "mean_difference": -0.045, "mean_absolute_difference_as_percent_of_the_mean_size": 0.4, "mean_absolute_difference_in_changes_between_members_as_percent_of_their_mean_size": 1.5}, "B2GP-PLYP-D3(BJ) against ωB97M-V": {"on_each_member's_sign": {"agree": 4, "disagree": 0}, "on_each_pair's_order": {"agree": 6, "disagree": 0}, "mean_difference": 0.0025, "mean_absolute_difference_as_percent_of_the_mean_size": 0.0, "mean_absolute_difference_in_changes_between_members_as_percent_of_their_mean_size": 1.1}, "CCSD(T) against ωB97M-V": {"on_each_member's_sign": {"agree": 4, "disagree": 0}, "on_each_pair's_order": {"agree": 6, "disagree": 0}, "mean_difference": 0.158, "mean_absolute_difference_as_percent_of_the_mean_size": 1.3, "mean_absolute_difference_in_changes_between_members_as_percent_of_their_mean_size": 6.5}}}, {"quantity": "the threshold at 0 K of dissociative attachment, with the electron on what remains, in eV", "methods_and_checks": ["A threshold is the least energy that an electron has to bring for the parts at rest, with no barrier or resonance calculated, and a negative one means that the step gives out energy. Single points in PySCF, in a triple-zeta basis with diffuse functions (quadruple zeta for CCSD(T)), on ωB97X-D3(BJ) structures, with a shared spin–orbit shift and, unless the value is vertical, zero-point energy. A member may never have been made. Each ion has the lowest form that any start reached. Other isomers weren't searched for, and may lie lower. Thresholds of attachment aren't checked against measurements."], "members": [{"member": "e⁻ + SiMe3(OH) → SiMe3⁻ + OH", "ωB97M-V": 4.73, "PBE0-D3(BJ)": 4.63, "r²SCAN-D4": 4.67, "B2GP-PLYP-D3(BJ)": 4.77, "CCSD(T)": 4.71}, {"member": "e⁻ + SiMe2(OH)2 → SiMe2(OH)⁻ + OH", "ωB97M-V": 4.79, "PBE0-D3(BJ)": 4.71, "r²SCAN-D4": 4.77, "B2GP-PLYP-D3(BJ)": 4.85, "CCSD(T)": 4.8}, {"member": "e⁻ + SiMe(OH)3 → SiMe(OH)2⁻ + OH", "ωB97M-V": 4.71, "PBE0-D3(BJ)": 4.65, "r²SCAN-D4": 4.71, "B2GP-PLYP-D3(BJ)": 4.79, "CCSD(T)": 4.76}, {"member": "e⁻ + Si(OH)4 → Si(OH)3⁻ + OH", "ωB97M-V": 4.46, "PBE0-D3(BJ)": 4.42, "r²SCAN-D4": 4.51, "B2GP-PLYP-D3(BJ)": 4.57, "CCSD(T)": 4.57}], "agreement": {"margin": 0.05, "all methods": {"on_each_member's_sign": {"agree": 4, "disagree": 0}, "on_each_pair's_order": {"agree": 4, "disagree": 0, "too_close_to_tell": 2}}, "PBE0-D3(BJ) against ωB97M-V": {"on_each_member's_sign": {"agree": 4, "disagree": 0}, "on_each_pair's_order": {"agree": 5, "disagree": 0, "too_close_to_tell": 1}, "mean_difference": -0.07, "mean_absolute_difference_as_percent_of_the_mean_size": 1.5, "mean_absolute_difference_in_changes_between_members_as_percent_of_their_mean_size": 19.8}, "r²SCAN-D4 against ωB97M-V": {"on_each_member's_sign": {"agree": 4, "disagree": 0}, "on_each_pair's_order": {"agree": 5, "disagree": 0, "too_close_to_tell": 1}, "mean_difference": -0.0075, "mean_absolute_difference_as_percent_of_the_mean_size": 0.7, "mean_absolute_difference_in_changes_between_members_as_percent_of_their_mean_size": 34.7}, "B2GP-PLYP-D3(BJ) against ωB97M-V": {"on_each_member's_sign": {"agree": 4, "disagree": 0}, "on_each_pair's_order": {"agree": 5, "disagree": 0, "too_close_to_tell": 1}, "mean_difference": 0.0725, "mean_absolute_difference_as_percent_of_the_mean_size": 1.6, "mean_absolute_difference_in_changes_between_members_as_percent_of_their_mean_size": 22.8}, "CCSD(T) against ωB97M-V": {"on_each_member's_sign": {"agree": 4, "disagree": 0}, "on_each_pair's_order": {"agree": 4, "disagree": 0, "too_close_to_tell": 2}, "mean_difference": 0.0375, "mean_absolute_difference_as_percent_of_the_mean_size": 1.0, "mean_absolute_difference_in_changes_between_members_as_percent_of_their_mean_size": 42.6}}}]}